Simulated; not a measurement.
{"formula": "CaSbTe2", "space_group": "P4/mmm", "property": "Bader charges", "method": {"name": "r²SCAN+rVV10, with Bader's analysis of the density", "program": "our DFT code", "known_error": "In our tests on over 100 crystals, our DFT code's and VASP's mean charges of an element differed by 0.01 e in the median, and by about 0.3 e at most, in perchlorates, where our DFT code's match a calculation with all the electrons."}, "notes": ["Sites are numbered by element in the order of the structure's list, and are given only where an element's atoms differ by 0.05 e or more.", "A Bader charge is not an oxidation state: in a salt it's usually smaller, and in an alloy it also counts how the atoms share the space.", "Our own script averages the atoms' charges, and gives any maximum of the density on a bond between two like atoms of a non-metal or metalloid to those atoms.", "Electrons between the atoms, as in an electride, count as an atom's unless the density has a maximum there.", "The values leave out spin–orbit coupling."], "structure": {"cell": {"a": 4.462, "c": 6.36}, "sites": [["Ca", "1a", 0, 0, 0], ["Sb", "1d", 0.5, 0.5, 0.5], ["Te", "1b", 0, 0, 0.5], ["Te", "1c", 0.5, 0.5, 0]], "relaxed_in": "r²SCAN+rVV10", "starting_structure": "a calculated one from the Alexandria database"}, "values": {"mean_charges_e": {"Ca": 1.48, "Sb": 0.27, "Te": -0.87}, "charges_of_unlike_sites_e": {"Te1": -0.67, "Te2": -1.08}, "mean_basin_volumes_Å3": {"Ca": 14.8, "Sb": 29.4, "Te": 41.2}}, "ground_state": {"method": "r²SCAN+rVV10", "program": "our DFT code", "energy_above_hull_meV_per_atom": 105, "magnetic_order": "none"}, "run_times": {"this_property": ["Our DFT code, r²SCAN+rVV10 single point with Bader charges (4 atoms, 1,694 k-points): 32 s on 4 vCPUs (Intel Xeon)."]}}